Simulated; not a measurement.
{"material": "amorphous SiO₂/largely crystalline HfO₂ with an oxide layer of 50% Sm and 50% Sr", "family": "dipole layers between amorphous silica and largely crystalline hafnia", "design": {"dopant": "Sm", "codopant": "Sr", "share": 50}, "added_cations_1e14_per_cm2": {"Sm": 3.63, "Sr": 3.63}, "method": "Learned potentials made this structure. NEP89 quenched the two films, and PET-MAD relaxed them, and then, with every mass set to 25 u, melted the middle of the stack at 5000 K, held it at 3200 K for 4.5 ps, cooled it to 1400 K in 9 ps and then to 100 K, and relaxed it. r²SCAN in our DFT code at 500 eV (PAW, Γ point, dipole correction) then relaxed it for up to 12 steps, towards 0.12 eV/Å. Atoms tagged 0 stayed where the potentials put them, and those tagged 2 moved as one body. The undoped stacks' and crystalline oxides' values were calculated beforehand in our DFT code, with the same PAW files. A threshold shift is the vacuum step of a blank, which is the same stack with a layer of HfO₂, less this stack's. The learned potential is poor for open 4f shells, so it melted Y in place of Sm, and only the DFT relaxation tells the two apart. There Sm is trivalent, with its 4f electrons held in the core, so their levels are left out of the gap.", "check_against_measurements": "This method missed its check: for six elements, differences between mean shifts were 0.32 V off, where 0.25 was allowed and predicting no change gives 0.44. That supports a large change's direction, and not its size. The other quantities are unchecked. No measured shift was compared for Sm. Measured with Sr alone, in other stacks: the most negative of five caps of unknown dose (Kirsch et al., Applied Physics Letters, 2008), whose shifts were 0.25 to 0.6 V in size (Sivasubramani et al., VLSI Symposium 2007).", "limits": "There is no silicon channel, gate metal or fixed charge, and the layer was put at the interface by hand. The potentials have no explicit long-range electrostatics. PET-MAD's energies favour large dipoles more than r²SCAN's do, so it probably exaggerates differences between layers. The slab's free faces can set its gap. The melt's height is fixed by an assumed volume for each oxide, which the added thickness mostly repeats.", "note": "This is one small glass. Its step scatters from glass to glass by 0.6 to 1.2 V, depending on the layer, so only the mean of many is a prediction. A state's shares are as our DFT code divides it among the atoms, and another division would give other shares.", "caution": "Some of these results are doubtful; see the notes after them.", "zero_of_the_shifts": "The blank only adds HfO₂ to HfO₂, which should shift nothing, yet its vacuum step lies 0.26 ± 0.05 V from that of the stack with no layer, for an unknown cause. So the zero of these shifts is unsure by about that much, and those from the blank were mostly more negative than the measured ones.", "threshold_shift_of_all_cells_V": {"mean": -0.923, "standard_error": 0.067, "cells": 128, "mean_from_the_stack_with_no_layer": -0.659}, "r2SCAN": {"vacuum_step_hafnia_less_silica_eV": -1.71, "slab_gap_eV": 4.442, "highest_filled_state_shares": {"Si": 0.01, "O": 0.96, "Hf": 0.01, "Sr": 0.01, "Sm": 0.02}, "lowest_empty_state_shares": {"Si": 0.0, "O": 0.4, "Hf": 0.59, "Sr": 0.0, "Sm": 0.01}, "threshold_shift_V": 0.167, "largest_force_left_eV_per_angstrom": 0.08, "dopants": {"Sm": {"effective_coordination_number": 5.81, "oxygen_bond_angstrom": 2.327, "share_of_its_oxygens_on_Si": 0.25, "share_of_its_oxygens_on_Hf": 0.8}, "Sr": {"effective_coordination_number": 5.52, "oxygen_bond_angstrom": 2.566, "share_of_its_oxygens_on_Si": 0.58, "share_of_its_oxygens_on_Hf": 0.67}}, "Si_O_Si_bridges": 42, "oxygens_on_one_Si": 13, "O_O_bonds": 0}, "structure_from_the_learned_potentials": {"cell_angstrom": [10.5, 10.5, 29.0], "elements": "Si O Si Si Si O O O O Si O O Si O O O O O Si O O Si O O Si Si O Si O Si O O O O Si O O Si O Si O O O Si Si O Si Si Si O Si O O O Si O O O O O O O O Si O O O O O Si O O Hf O Hf O O O O O O Hf O O O Hf Hf O Hf O O Hf Hf Hf O O Hf O Hf O O Hf Hf Hf O Hf O O O Hf O O Hf Hf Hf O O O O O O Hf O O Hf O O O O O O O O O O Hf O O Hf Hf O O O O O O O Sr O O Sm Sm O Sr Sr Sm O Sr O O Sm O", "tags": "000010011100010000011100110110011101101110000110110000111001101111001000221212122212212122222111211121122122221122122121122111222221111112111111111111111111111111", "positions_angstrom": [[8.664, 9.329, 6.163], [10.185, 8.838, 6.102], [7.684, 6.596, 6.016], [7.259, 2.282, 8.442], [6.539, 8.861, 11.111], [2.057, 10.131, 6.084], [5.978, 1.662, 7.648], [2.635, 4.755, 11.329], [3.51, 7.105, 12.031], [2.699, 2.323, 9.067], [9.453, 3.037, 5.169], [3.985, 9.291, 7.559], [4.941, 5.082, 6.189], [9.837, 1.184, 10.973], [10.035, 4.465, 7.418], [1.264, 8.725, 8.147], [8.048, 9.364, 7.683], [1.68, 3.224, 8.215], [7.469, 8.053, 8.482], [1.126, 6.989, 17.542], [3.328, 7.54, 9.263], [0.663, 2.011, 11.45], [6.226, 5.941, 5.673], [8.746, 0.332, 5.552], [5.174, 4.348, 9.143], [4.01, 5.575, 11.696], [8.416, 2.32, 7.326], [8.211, 1.071, 11.168], [4.071, 3.155, 9.342], [5.539, 1.998, 6.102], [4.389, 0.881, 5.832], [3.838, 6.141, 15.655], [1.149, 6.895, 10.445], [7.492, 10.166, 11.621], [3.386, 0.126, 6.873], [1.918, 1.863, 10.433], [0.298, 4.773, 9.805], [2.026, 5.938, 6.036], [7.883, 2.127, 12.365], [0.184, 0.15, 13.773], [6.681, 3.716, 9.006], [6.88, 1.986, 5.179], [7.811, 8.13, 5.414], [4.512, 8.522, 8.86], [0.859, 4.606, 8.332], [7.61, 1.412, 9.729], [8.091, 1.96, 13.972], [1.22, 8.806, 6.526], [1.022, 5.171, 11.212], [5.05, 5.3, 10.468], [9.922, 4.499, 5.789], [8.8, 5.603, 5.394], [1.813, 5.718, 7.637], [5.887, 7.891, 8.341], [10.382, 6.543, 16.517], [0.724, 6.006, 12.617], [0.027, 9.225, 13.032], [4.932, 5.23, 7.792], [3.539, 5.602, 5.57], [1.838, 9.185, 10.775], [0.49, 3.577, 11.876], [0.9, 5.006, 5.273], [5.183, 9.262, 10.234], [1.827, 8.113, 9.561], [7.666, 8.152, 10.088], [6.244, 8.033, 12.459], [4.967, 3.49, 5.878], [1.839, 7.519, 5.783], [9.454, 5.795, 17.695], [8.409, 1.913, 5.755], [7.998, 6.759, 7.63], [3.024, 1.074, 8.117], [6.284, 5.275, 22.305], [7.396, 3.525, 22.015], [4.84, 7.156, 19.647], [10.117, 0.022, 21.817], [2.91, 3.323, 16.14], [7.727, 1.776, 23.829], [2.389, 3.582, 18.848], [4.918, 1.772, 23.781], [10.116, 3.518, 21.813], [3.62, 0.022, 23.404], [9.061, 0.571, 14.151], [2.148, 0.021, 22.012], [7.398, 0.027, 22.015], [9.186, 3.779, 16.477], [1.032, 1.772, 22.294], [0.693, 5.356, 20.089], [1.034, 8.772, 22.297], [2.476, 8.773, 23.827], [2.475, 1.775, 23.82], [8.872, 3.522, 23.402], [1.034, 5.271, 22.295], [7.336, 1.992, 18.678], [9.71, 8.88, 18.369], [6.635, 1.77, 14.656], [6.285, 8.776, 22.303], [5.154, 8.769, 15.034], [7.369, 5.412, 18.535], [7.678, 9.548, 16.325], [4.868, 0.025, 21.821], [4.29, 7.302, 14.045], [10.3, 7.11, 19.472], [8.871, 0.024, 23.404], [7.729, 5.273, 23.831], [0.22, 3.511, 19.486], [10.17, 1.773, 23.773], [4.918, 5.274, 23.78], [2.146, 7.022, 22.013], [6.282, 1.775, 22.304], [5.809, 3.478, 18.202], [8.344, 6.921, 19.564], [3.621, 7.021, 23.405], [3.618, 3.522, 23.404], [0.043, 10.408, 19.637], [10.115, 7.021, 21.813], [4.918, 8.772, 23.777], [8.618, 3.642, 19.018], [2.475, 5.272, 23.826], [8.707, 0.57, 19.152], [6.051, 1.806, 20.252], [8.874, 7.023, 23.405], [7.728, 8.779, 23.831], [1.057, 0.333, 17.926], [2.426, 1.886, 17.545], [3.796, 5.565, 19.056], [4.867, 7.023, 21.82], [10.17, 5.27, 23.77], [4.867, 3.522, 21.822], [2.147, 3.524, 22.009], [10.17, 8.768, 23.773], [3.685, 1.618, 19.229], [2.503, 8.167, 14.104], [6.131, 8.843, 20.21], [3.813, 8.806, 19.056], [1.503, 7.938, 12.351], [8.308, 1.948, 16.86], [7.396, 7.026, 22.02], [4.776, 10.484, 19.665], [4.446, 3.61, 19.665], [0.316, 2.991, 17.526], [6.149, 7.009, 18.112], [0.9, 8.68, 20.228], [6.072, 5.235, 20.176], [9.032, 3.165, 14.559], [0.371, 5.157, 15.768], [0.8, 0.077, 15.248], [8.107, 8.49, 14.052], [7.441, 4.753, 16.56], [0.969, 1.326, 12.938], [9.568, 0.07, 16.632], [5.736, 0.114, 15.924], [0.787, 1.752, 20.2], [2.431, 9.037, 16.468], [1.538, 3.977, 14.031], [7.513, 8.812, 18.442], [4.605, 5.208, 13.182], [5.369, 4.049, 15.375], [6.126, 0.25, 18.174], [9.793, 7.699, 15.632], [2.563, 5.237, 17.227], [3.692, 0.622, 16.644]]}, "structure_after_r2SCAN": {"cell_angstrom": [10.5, 10.5, 29.0], "elements": "Si O Si Si Si O O O O Si O O Si O O O O O Si O O Si O O Si Si O Si O Si O O O O Si O O Si O Si O O O Si Si O Si Si Si O Si O O O Si O O O O O O O O Si O O O O O Si O O Hf O Hf O O O O O O Hf O O O Hf Hf O Hf O O Hf Hf Hf O O Hf O Hf O O Hf Hf Hf O Hf O O O Hf O O Hf Hf Hf O O O O O O Hf O O Hf O O O O O O O O O O Hf O O Hf Hf O O O O O O O Sr O O Sm Sm O Sr Sr Sm O Sr O O Sm O", "tags": "000010011100010000011100110110011101101110000110110000111001101111001000221212122212212122222111211121122122221122122121122111222221111112111111111111111111111111", "positions_angstrom": [[8.664, 9.329, 6.163], [10.185, 8.838, 6.102], [7.684, 6.596, 6.016], [7.259, 2.282, 8.442], [6.558, 8.937, 11.079], [2.057, 10.131, 6.084], [5.978, 1.662, 7.648], [2.673, 4.818, 11.288], [3.53, 7.185, 11.946], [2.742, 2.346, 9.038], [9.453, 3.037, 5.169], [3.985, 9.291, 7.559], [4.941, 5.082, 6.189], [9.936, 1.153, 10.872], [10.035, 4.465, 7.418], [1.264, 8.725, 8.147], [8.048, 9.364, 7.683], [1.68, 3.224, 8.215], [7.469, 8.053, 8.482], [1.192, 7.291, 17.372], [3.33, 7.544, 9.261], [0.726, 2.04, 11.364], [6.226, 5.941, 5.673], [8.746, 0.332, 5.552], [5.204, 4.362, 9.135], [4.044, 5.652, 11.642], [8.416, 2.32, 7.326], [8.312, 1.093, 11.094], [4.108, 3.167, 9.318], [5.539, 1.998, 6.102], [4.389, 0.881, 5.832], [4.15, 6.418, 15.544], [1.147, 6.932, 10.443], [7.536, 10.23, 11.625], [3.386, 0.126, 6.873], [2.013, 1.875, 10.413], [0.296, 4.838, 9.787], [2.026, 5.938, 6.036], [8.077, 2.282, 12.181], [0.269, 0.249, 13.693], [6.706, 3.713, 9.018], [6.88, 1.986, 5.179], [7.811, 8.13, 5.414], [4.512, 8.522, 8.86], [0.859, 4.606, 8.332], [7.644, 1.364, 9.677], [8.26, 2.203, 13.791], [1.22, 8.806, 6.526], [1.055, 5.229, 11.18], [5.088, 5.345, 10.427], [9.922, 4.499, 5.789], [8.8, 5.603, 5.394], [1.813, 5.718, 7.637], [5.887, 7.891, 8.341], [10.463, 6.719, 16.404], [0.766, 6.03, 12.608], [0.063, 9.311, 13.005], [4.932, 5.23, 7.792], [3.539, 5.602, 5.57], [1.856, 9.216, 10.764], [0.52, 3.599, 11.786], [0.9, 5.006, 5.273], [5.197, 9.311, 10.207], [1.834, 8.136, 9.558], [7.674, 8.194, 10.086], [6.228, 8.113, 12.427], [4.967, 3.49, 5.878], [1.839, 7.519, 5.783], [9.621, 5.929, 17.623], [8.409, 1.913, 5.755], [7.998, 6.759, 7.63], [3.024, 1.074, 8.117], [6.373, 5.562, 22.174], [7.484, 3.812, 21.883], [4.922, 7.428, 19.535], [10.206, 0.31, 21.686], [2.997, 3.532, 15.986], [7.815, 2.063, 23.697], [2.406, 3.854, 18.675], [5.006, 2.06, 23.649], [10.205, 3.805, 21.681], [3.708, 0.31, 23.272], [9.179, 0.787, 14.034], [2.236, 0.309, 21.88], [7.486, 0.315, 21.884], [9.24, 4.029, 16.363], [1.121, 2.06, 22.162], [0.787, 5.623, 19.972], [1.123, 9.06, 22.165], [2.564, 9.061, 23.695], [2.563, 2.062, 23.688], [8.96, 3.81, 23.27], [1.122, 5.558, 22.163], [7.403, 2.261, 18.564], [9.828, 9.159, 18.282], [6.774, 2.135, 14.404], [6.373, 9.064, 22.172], [5.251, 9.064, 14.854], [7.448, 5.658, 18.411], [7.796, 9.867, 16.149], [4.957, 0.313, 21.689], [4.448, 7.534, 13.875], [10.407, 7.373, 19.348], [8.96, 0.312, 23.272], [7.817, 5.561, 23.699], [0.313, 3.784, 19.317], [10.258, 2.061, 23.642], [5.007, 5.561, 23.648], [2.235, 7.31, 21.881], [6.37, 2.063, 22.172], [5.889, 3.785, 18.086], [8.452, 7.146, 19.41], [3.709, 7.309, 23.273], [3.706, 3.81, 23.272], [0.169, 10.672, 19.518], [10.203, 7.309, 21.682], [5.006, 9.06, 23.645], [8.693, 3.891, 18.87], [2.564, 5.56, 23.694], [8.855, 0.902, 18.95], [6.123, 2.093, 20.128], [8.962, 7.31, 23.273], [7.816, 9.066, 23.699], [1.246, 0.536, 17.858], [2.516, 2.137, 17.432], [3.859, 5.827, 19.013], [4.955, 7.31, 21.688], [10.258, 5.558, 23.638], [4.955, 3.81, 21.69], [2.236, 3.812, 21.877], [10.258, 9.055, 23.641], [3.775, 1.922, 19.122], [2.61, 8.317, 14.02], [6.191, 9.126, 20.09], [3.913, 9.071, 18.9], [1.532, 7.979, 12.345], [8.185, 2.284, 16.687], [7.485, 7.314, 21.889], [4.853, 10.762, 19.523], [4.534, 3.894, 19.554], [0.311, 3.044, 17.357], [6.201, 7.232, 17.994], [1.013, 8.944, 20.111], [6.168, 5.506, 20.061], [9.24, 3.359, 14.433], [0.513, 5.342, 15.687], [0.928, 0.233, 15.15], [8.143, 8.686, 13.99], [7.549, 5.073, 16.415], [1.072, 1.387, 12.846], [9.683, 0.511, 16.564], [5.846, 0.477, 15.715], [0.865, 2.047, 20.072], [2.595, 9.284, 16.351], [1.448, 3.933, 13.982], [7.596, 9.066, 18.252], [4.721, 5.359, 13.094], [5.495, 4.293, 15.197], [6.205, 0.541, 18.055], [9.713, 7.76, 15.515], [2.719, 5.542, 17.025], [3.788, 0.871, 16.575]]}, "notes_on_the_results": {"known_limit": "Where our DFT code holds a lanthanide's 4f shell in the core, it uses pslibrary's PAW files with an added f projector. That projector was set by agreement with VASP, so a repeat in VASP isn't wholly independent. "}, "run_times": ["melt and quench of 2 cells with the learned potential PET-MAD, 64 runs (162 atoms): 2,085 to 5,682 s each on 4 vCPUs (AMD EPYC, Intel Xeon).", "r²SCAN relaxation in our DFT code, 128 runs (162 atoms): 158 to 825 s each on 16 vCPUs (AMD EPYC, Intel Xeon).", "HSE06 single point in our DFT code, 4 runs (162 atoms): 717 to 1,024 s each on 16 vCPUs (Intel Xeon)."]}